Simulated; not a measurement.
{"formula": "Cu2CdSnTe3.6S0.4", "space_group": "I-42m", "property": "random alloy", "of": {"alloy": "Cu2CdSn(Te1-xSx)4", "x": 0.1}, "method": {"name": "r²SCAN+rVV10 on a special quasirandom cell of 80 atoms, at 0 K and without the entropy of mixing; the gap is HSE06's without spin–orbit coupling, self-consistent on one k-point, plus what a dense mesh adds in the end members, and with degenerate band edges averaged", "program": "The DFT code, and icet 4.0 for the arrangement", "known_error": "In our tests on 80 compounds of Cu or Ag, HSE06 missed the measured gap by 0.35 eV on average, and was usually too narrow."}, "notes": ["The cell holds only 4 S atoms, so it is a rough stand-in for a random alloy, above all for the bowing.", "The distances are means over each shared site's 4 nearest atoms.", "Coordinates of k are in the reciprocal axes of the conventional cell."], "structure": {"cell": {"a": 6.146, "c": 12.17}, "sites": [["Cu", "4d", 0, 0.5, 0.25], ["Cd", "2a", 0, 0, 0], ["Sn", "2b", 0, 0, 0.5], [{"Te": 0.9, "S": 0.1}, "8i", 0.2475, 0.2475, 0.3582]], "relaxed_in": "r²SCAN+rVV10", "starting_structure": "one between the relaxed Cu2CdSnTe4 and Cu2CdSnS4, both begun in the structure of Cu2CdSnTe4, which is a calculated one from the Materials Project"}, "values": {"band_gap_eV": 0.69, "band_gap_with_spin_orbit_eV": 0.51, "gap_type": "direct", "valence_top_at": "Γ", "conduction_bottom_at": "Γ", "gaps_to_the_conduction_edge_at_other_points_eV": {"zone-boundary point k = (0.5, 0.5, 0)": 0.77}, "bowing_at_this_x_eV": 0.66, "bowing_with_spin_orbit_eV": 0.6, "end_members_gaps_in_this_structure_eV": {"Cu2CdSnTe4": 0.71, "Cu2CdSnS4": 1.09}, "mixing_energy_meV_per_atom": 11.1, "interaction_parameter_eV_per_shared_site": 0.246, "formation_energy_eV_per_atom": -0.26, "density_g_per_cm3": 6.0, "volume_Å3_per_atom": 28.73, "volume_above_vegards_law_percent": -0.1, "mean_nearest_neighbour_distances_Å": {"Cu–Te": 2.57, "Cu–S": 2.29, "Cd–Te": 2.82, "Cd–S": 2.58, "Sn–Te": 2.79, "Sn–S": 2.52}}, "ground_state": {"method": "r²SCAN+rVV10", "program": "dft", "energy_above_hull_meV_per_atom": 24}, "notes_on_the_results": {"notes": ["The gap with spin–orbit coupling is HSE06's, less the 0.18 eV that the coupling takes from r²SCAN+rVV10's gap in this cell.", "Among measured and predicted phases the hull is of Cu5Sn2Te7 (C2), CdTe (F-43m), Cu3SnS4 (I-42m) and SnTe (Fm-3m), and lies 13 meV per atom below the end members in this structure, from which the mixing energy is taken.", "The structure is the supercell's average, in Cu2CdSnTe4's symmetry, and the atoms lie up to 0.42 Å from its sites. A learned potential took the relaxation's first steps, and DFT finished it.", "The formation energy is relative to fcc Cu, hcp Cd, grey Sn, orthorhombic S₈ and trigonal Te."]}, "run_times": {"this_property": ["r²SCAN+rVV10 single point, 6 runs (8 atoms): from 6 s (75 k-points, light settings) to 16 s (36 k-points, spin-polarised) on 4 vCPUs (AMD EPYC), summing to 62 s.", "r²SCAN+rVV10 relaxation (8 atoms, 75 k-points, 5 steps): 17 s on 4 vCPUs (AMD EPYC).", "r²SCAN+rVV10 single point with band energies, 3 runs (8 atoms, 5×5×5 k-mesh): from 8 s (bands at 7 k-points) to 16 s (bands at 61 k-points) on 4 vCPUs (AMD EPYC), summing to 35 s.", "r²SCAN+rVV10+SOC single point with band energies (8 atoms, 75 k-points, bands at 8 k-points): 18 s on 16 vCPUs (AMD EPYC).", "r²SCAN+rVV10+SOC single point with density of states (8 atoms, 75 k-points, 600-point k-mesh for the density of states): 4.4 min on 4 vCPUs (Intel Xeon 6975P-C).", "The learned potential PET-MAD, first guess at the structure, which DFT may not use (8 atoms): 10 s on 4 vCPUs (Intel Xeon).", "r²SCAN+rVV10 single point, 7 runs (8 atoms): from 6 s (256 k-points) to 26 s (80 k-points) on 4 vCPUs (AMD EPYC), summing to 93 s.", "r²SCAN+rVV10 relaxation (8 atoms, 147 k-points, 5 steps): 19 s on 4 vCPUs (AMD EPYC).", "r²SCAN+rVV10 relaxation (80 atoms, 2×2×2 k-mesh, 4 steps): 2.5 min on 16 vCPUs (AMD EPYC).", "r²SCAN+rVV10 single point with band energies, 5 runs (8 atoms): from 8 s (10 k-points, bands at 3 k-points) to 22 s (147 k-points, bands at 90 k-points) on 4 vCPUs (AMD EPYC), summing to 68 s.", "r²SCAN+rVV10 single point with band energies (80 atoms, 1 k-point, bands at 2 k-points): 38 s on 16 vCPUs (AMD EPYC).", "The learned potential PET-MAD, relaxations of the shaken end members, with the choice of their supercell (80 atoms): 51 s on 4 vCPUs (Intel Xeon).", "HSE06 single point with band energies, 4 runs (8 atoms, bands at 3 k-points): from 18 s (75 k-points) to 29 s (5×5×5 k-mesh) on 16 vCPUs (AMD EPYC), summing to 88 s.", "icet and the learned potential PET-MAD, search for a special quasirandom structure, and its relaxation to start DFT from (80 atoms): 47 s on 4 vCPUs (Intel Xeon).", "r²SCAN+rVV10+SOC single point with band energies, 2 runs (8 atoms, 10 k-points, bands at 3 k-points): 17 to 29 s each on 4 vCPUs (AMD EPYC).", "r²SCAN+rVV10+SOC single point with band energies (80 atoms, 1 k-point, bands at 1 k-point): 2.0 min on 16 vCPUs (AMD EPYC).", "HSE06 single point with unfolded bands (80 atoms, 1 k-point, bands at 2 k-points): 31 min on 32 vCPUs (AMD EPYC).", "Together these used 19 vCPU-hours.", "Of these, the runs added for a random alloy's supercell (methods run: r²SCAN+rVV10, a learned potential, HSE06, r²SCAN+rVV10+SOC) used 19 vCPU-hours.", "A calculation may also rest on runs that weren't added for it.", "Its runs, timed or not, include those on its pure end members."]}}